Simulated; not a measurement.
{"formula": "BaNiO3", "space_group": "P6_3/mmc", "property": "point defect", "of": {"defect": "K on Ba's site"}, "method": {"name": "HSE06 supercell at one k-point, with the atoms held where r²SCAN left them after a search in PBEsol, and corrected for its size", "program": "VASP 6.6.1, with our DFT code for the band gap and the permittivities, and pydefect 0.10.1 for the correction", "known_error": "Only two deep acceptors' levels were checked, which were 0.06 and 0.13 eV deeper than measured."}, "notes": ["Charges from +1 to −1 were calculated, in a supercell of 60 atoms whose images lie 9.6 Å apart. There, at one mean-value k-point, away from Γ, VASP relaxed nine defect structures with PBEsol, and then, with r²SCAN, the best at each charge that the defect held. A relaxation stops, often at its first step in the second functional, once it is predicted to gain under 4 meV more in the first or 8 meV in the second, and that gain is counted. One that runs out of steps may have up to 50 meV left. The size correction (after Kumagai and Oba) uses a static permittivity of 12 to 103 by axis.", "In such a compound of Ni, HSE06's gap may be too wide as well as too narrow, and the levels' depths err with it.", "The remaining notes are on the crystal's structure and ground state.", "The gap in r²SCAN is typically 20 to 30% too narrow, by our tests."], "caution": "Some of these results are doubtful; see the notes after them.", "structure": {"cell": {"a": 5.65, "c": 4.779}, "sites": [["Ba", "2c", "1/3", "2/3", 0.25], ["Ni", "2a", 0, 0, 0], ["O", "6h", 0.8533, 0.7066, 0.25]], "relaxed_in": "r²SCAN", "starting_structure": "a calculated one from the Materials Project"}, "values": {"host_band_gap_eV": 3.25, "stable_charges": null, "transition_levels": [{"charges": "+1/-1", "above_valence_band_eV": null, "below_conduction_band_eV": null}]}, "ground_state": {"method": "r²SCAN", "program": "our DFT code", "energy_above_hull_meV_per_atom": 0, "magnetic_order": "none"}, "notes_on_the_results": {"notes": ["VASP then ran HSE06 on two of the defect's structures and on the perfect cell, with the atoms held. Those are the states that were stable in r²SCAN or might become so, and the hybrid hasn't tested any other charge. The valence-band top is the perfect cell's highest level, moved by r²SCAN's step from its k-point to the true top, and the gap of 3.3 eV is HSE06's by our DFT code.", "In a hybrid, at least one of this crystal's defects came out stable throughout the gap with its spin spread over many atoms. So the host's own atoms probably take moments in any cell that has spin, which then lies far too low beside those that were run without it. No charge or level here is settled.", "As the Fermi level rises through the gap, the defect's charge seems to go from +1 to −1. (+1/−1) isn't settled: at a charge of 0, the search for a trapped hole found only one that has at most a quarter of its orbital on any one atom, and whose depth this method can't give. Whatever that state's energy, the charges +1 and −1 cross 0.43 eV above the valence-band top and 2.82 eV below the conduction-band bottom, so the acceptor level is at least that deep. The charge of +1 may not be stable at all, since the state at a charge of 0 may lie lower.", "Counting from the valence-band top, the study from r²SCAN's energies, in the same gap, has (+1/−1) unsettled at 0.40 eV.", "At a charge of −1, it has 12 O at 2.86 to 3.06 Å and 4 Ni at 3.48 Å, where Ba had 12 O at 2.83 to 3.01 Å and 4 Ni at 3.47 Å. At a charge of +1, it has 10 O at 2.59 to 2.95 Å, where Ba had 12 O at 2.83 to 3.01 Å (of which 2 O are now 3.37 to 3.41 Å away), and lies 0.4 Å off the site, and two O have formed a bond of 1.48 Å.", "This K has no valence electron left to give once the defect's charge is −1, so at +1 the further holes are on the host's atoms. Only the nearest neighbours are listed, so longer bonds may be left out. The host's Ni may turn high-spin beside a defect, which wasn't sought, so lower states may have been missed.", "The remaining notes are on the crystal's structure and ground state.", "The crystal's relaxation began in space group P6_3mc with 10 atoms in the primitive cell, and ended within 0.03 Å of the higher symmetry of space group P6_3/mmc."]}, "run_times": {"this_property": ["Our DFT code, r²SCAN single point (10 atoms, 80 k-points): 7 s on 4 vCPUs (AMD EPYC).", "Our DFT code, HSE06 single point with band energies (10 atoms, 80 k-points, bands at 2 k-points): 26 s on 16 vCPUs (AMD EPYC).", "Our DFT code, r²SCAN single point with band energies (10 atoms, 150 k-points, bands at 4 k-points): 11 s on 4 vCPUs (AMD EPYC).", "Our DFT code, r²SCAN DFPT Γ-point phonons, permittivity and Born charges with their ground state (10 atoms, 150 k-points, further k-points of its own for the field's response): 18 s on 16 vCPUs (AMD EPYC).", "Our DFT code, r²SCAN DFPT Γ-point phonons with their ground state (10 atoms, 576 k-points): 32 s on 16 vCPUs (AMD EPYC).", "pydefect, finite-size charge corrections, 18 runs: 2 to 3 s each on 4 vCPUs, summing to 40 s.", "Its runs, timed or not, include those on the perfect crystal, and the semilocal search for the defect's structures."]}}